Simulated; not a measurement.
{"formula": "GdPS4", "space_group": "I4_1/acd", "property": "altermagnetism and spin splitting", "method": {"name": "r²SCAN", "program": "dft", "known_error": "Its classing of a given order agreed with a second analysis for all 137 antiferromagnets in our tests, so it is as sure as the calculated order and structure."}, "notes": ["These values belong to the calculated collinear order, which may well not be the real one, and another order would have others.", "The remaining notes are on the crystal's structure and ground state.", "The gap in r²SCAN is typically 20 to 30% too narrow, by our tests.", "r²SCAN can choose the wrong magnetic order, or give one to a crystal that really has none."], "caution": "The crystal's structure or ground state is in some doubt; see the notes after the results.", "values": {"is_altermagnet": false, "largest_spin_moment_within_a_sphere_μB": 6.99, "best_other_order_less_best_altermagnet_meV_per_magnetic_atom": -0.7}, "structure": {"origin_choice": 2, "cell": {"a": 10.809, "c": 19.174}, "sites": [["Gd", "8a", 0, 0.25, 0.375], ["Gd", "8b", 0, 0.25, 0.125], ["P", "16e", 0.0375, 0, 0.25], ["S", "32g", 0.0664, 0.0035, 0.8385], ["S", "32g", 0.0896, 0.1133, 0.0029]], "relaxed_in": "r²SCAN", "starting_structure": "a measured one from the Crystallography Open Database"}, "ground_state": {"method": "r²SCAN", "program": "dft", "energy_above_hull_meV_per_atom": 0, "magnetic_order": "antiferromagnetic", "kind_of_order_is_decided_in_this_method": false}, "notes_on_the_results": {"notes": ["In the calculated order, spins are parallel out to 4.79 Å, and opposed in all of the Gd1–Gd2 pairs at 5.40 Å and in all of the Gd1–Gd1 pairs at 7.22 Å. An element's sites are numbered as they come in the structure. The real crystal's pattern can be another.", "It isn't an altermagnet, since an inversion takes one spin's atoms to the other's, which makes the two spins' bands the same at every k-point. Of the orders that were searched, the best altermagnet lies 0.7 meV per Gd higher. That compares the best order of each sort on the structure and k-points of the search's rougher runs, and so leaves out what each gains by relaxing.", "The remaining notes are on the crystal's structure and ground state.", "Learned potentials relaxed some other structures of this formula and put them higher, and DFT didn't calculate them, so one may still be lower.", "The magnetic order is undecided, since the lowest states are too close to rank with confidence.", "The gap depends on the order: in r²SCAN and on the same k-points, another state, with a net moment of 1.8 μB per formula unit, has a gap that is 0.06 eV narrower."]}}